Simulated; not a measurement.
{"formula": "Sr3Ca5Mn5Ti3O24", "space_group": "P1", "property": "band gap", "method": {"name": "HSE06, without phonons or spin–orbit coupling", "program": "dft", "known_error": "In our tests on 44 magnetic insulators of 3d metals, HSE06 missed the measured gap, mostly an edge of absorption, by 0.7 eV on average, and was usually too wide."}, "notes": ["Whether the gap is direct is judged in the zone of the magnetic cell, which is twice as large as the crystal's primitive cell and folds its bands.", "The remaining notes are on the crystal's structure and ground state.", "r²SCAN+U can choose the wrong magnetic order, or give one to a crystal that really has none."], "caution": "The crystal's structure or ground state is in some doubt; see the notes after the results.", "values": {"band_gap_eV": 2.3, "gap_type": "direct", "least_direct_gap_eV": 2.3, "sizes_of_the_largest_moments_within_atomic_spheres_μB": {"Mn": 2.58}}, "structure": {"cell": {"a": 7.587, "b": 7.586, "c": 7.594, "alpha": 90, "beta": 89.92, "gamma": 89.9}, "sites": [["Sr", "1a", 0, 0, 0], ["Sr", "1a", 0.0009, 0.5061, 0.9962], ["Sr", "1a", 0.4907, 0.0143, 0.0174], ["Ca", "1a", 0.0008, 0.9984, 0.4987], ["Ca", "1a", 0.001, 0.4927, 0.4996], ["Ca", "1a", 0.4908, 0.5228, 0.0246], ["Ca", "1a", 0.491, 0.02, 0.5241], ["Ca", "1a", 0.4928, 0.53, 0.5206], ["Mn", "1a", 0.2466, 0.2598, 0.2628], ["Mn", "1a", 0.2469, 0.2625, 0.7546], ["Mn", "1a", 0.2472, 0.7586, 0.2635], ["Mn", "1a", 0.247, 0.7604, 0.755], ["Mn", "1a", 0.7443, 0.7607, 0.7561], ["Ti", "1a", 0.7444, 0.2599, 0.2625], ["Ti", "1a", 0.7448, 0.2624, 0.7556], ["Ti", "1a", 0.745, 0.7594, 0.2635], ["O", "1a", -0.0023, 0.7891, 0.7315], ["O", "1a", 0.0012, 0.7344, 0.2921], ["O", "1a", 0.0012, 0.243, 0.7857], ["O", "1a", 0.0012, 0.2865, 0.2357], ["O", "1a", 0.2054, 0.2342, 0.5083], ["O", "1a", 0.2181, 0.0085, 0.2434], ["O", "1a", 0.2184, 0.5116, 0.7244], ["O", "1a", 0.2292, 0.7387, 0.0095], ["O", "1a", 0.2773, 0.5087, 0.2887], ["O", "1a", 0.275, 0.0101, 0.7735], ["O", "1a", 0.2819, 0.2875, 0.0072], ["O", "1a", 0.2799, 0.7876, 0.5103], ["O", "1a", 0.4906, 0.2301, 0.2934], ["O", "1a", 0.4909, 0.2828, 0.7159], ["O", "1a", 0.4913, 0.7745, 0.2397], ["O", "1a", 0.4952, 0.7208, 0.7822], ["O", "1a", 0.7158, 0.798, 0.5144], ["O", "1a", 0.7132, 0.2945, 0.008], ["O", "1a", 0.7201, 0.0067, 0.7857], ["O", "1a", 0.7213, 0.5093, 0.2985], ["O", "1a", 0.7619, 0.73, 0.0058], ["O", "1a", 0.7693, 0.0084, 0.2323], ["O", "1a", 0.7715, 0.5151, 0.7172], ["O", "1a", 0.7804, 0.224, 0.5091]], "relaxed_in": "r²SCAN+U (U = 1.7 eV on Mn and 1.4 eV on Ti)", "starting_structure": "a calculated one from the Alexandria database"}, "ground_state": {"method": "r²SCAN+U", "program": "dft", "energy_above_hull_meV_per_atom": 26, "band_gap_eV": 1.27, "magnetic_order": "antiferromagnetic"}, "notes_on_the_results": {"notes": ["The remaining notes are on the crystal's structure and ground state.", "In rougher runs, whose k-points may differ, another magnetic order lies only 1.8 meV per Mn above the one that is given, and has a gap in r²SCAN+U that is about 0.5 eV narrower."]}, "run_times": {"this_property": ["HSE06 single point (80 atoms, 9 k-points, spin-polarised): 87 s on 32 vCPUs (AMD EPYC)."]}}